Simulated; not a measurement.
{"conductor": "CuAl2 (θ phase)", "boundary": "Σ5 (310)[001] symmetric tilt boundary", "disorientation_deg": 36.9, "guest": "W in place of Cu", "series": ["The resistance that guests add to the Σ5 (310)[001] symmetric tilt boundary of CuAl2 (θ phase)", "The resistance that W adds to conductors' grain boundaries"], "method": "Landauer transmission at zero bias between two semi-infinite perfect crystals, from plane-wave PAW DFT in our DFT code, in r²SCAN, PBEsol and LAK (the meta-GGA of Lebeda, Aschebrock and Kümmel), all on one structure. The junction's potential comes from a slab of 162 atoms, with about 15 Å or more of each crystal, k-points that span 38 Å or more, a Gaussian smearing of 0.1 eV and no search for lower electronic states. Each crystal's potential comes from a bulk run of its own. The plane waves fade out smoothly around 450 eV in r²SCAN, 360 eV in PBEsol and 570 eV in LAK. The conductance per area, G, is averaged over the electrons' energies at 300 K, with the atoms at rest, and is summed over 835 inequivalent k-points in r²SCAN, which the program refined. With G₁ and G₂ the perfect crystals' ballistic conductances, the specific resistance is 1/G − (1/G₁ + 1/G₂)/2, a formula that takes the arriving electrons' directions to be randomised. 1 fΩ m² is 10⁻¹⁵ Ω m². Those sizes and methods are of the cell with 2.2 guests per nm². The clean boundary has the same cutoffs, in its own repeat.", "structure_found_by": "The clean boundary is flat, ordered and at 0 K. 829 trials on interatomic potentials, ranked by the learned potential PET-MAD, proposed its forms, at the crystal's own composition. r²SCAN relaxed the best in a periodic bicrystal, whose boundaries are about 13 Å apart, and this is the lowest that ended soundly, or the simplest that ties with it. It was then set between two perfect crystals at r²SCAN's lattice, which were held at the offset of that bicrystal's grains, and r²SCAN relaxed the 21 Å between them again, in a slab with about 7 Å or more of each. At 1.1 guests per nm², a learned potential proposed the guest's sites, r²SCAN relaxed 3 of them, and the lowest sound one was taken. Each denser cell starts from that site in a smaller repeat, with no new search, so it needn't be the lowest form at its coverage, and whether it would form wasn't calculated. Every cell was relaxed as a bicrystal with guests at one of its two boundaries, whose grains could part and slide, and then between perfect crystals as the clean one was. The guests are an ordered array, and not a random one. The dilute guest had no moment over 0.1 μB, so no cell has spin.", "tests": "On 15 ordered grain boundaries in 11 conductors, 25 Å of each crystal in the slab changed the resistance by at most 0.5%. Relaxing a region about 10 Å thicker around each of those boundaries changed its resistance by at most 2%. As a second code, SIESTA with TBtrans repeated 200 of our smaller ordered boundaries in PBEsol, on the same structures and by the same formula. Of those, 95 had a guest, and 183 were drawn at random. It gave no result on 2 more. Our DFT code's whole resistance differed from SIESTA's by a median 1.3%, and by at most 20%. In seven null tests, in which the guest was the host's own atom in a shaken supercell, the resistance came within 1.5% of the clean boundary's, and our margin for a real change is twice that. Without the refined run, what the guests add in the main method moved by a median 0.2% of the clean boundary's resistance, and by at most 3%, in 51 cells of 19 cases. A null test at copper's coherent twin was then 3.6% off, so without that run the margin is 7% at a boundary that reflects under a tenth.", "lab_check": "We found no usable measurement of what a known amount of an impurity adds to a boundary's resistance. On elemental metals' clean boundaries this method missed its lab check, as in earlier studies, since real polycrystals resisted up to several times as much.", "doubts": ["Some of these results are doubtful; see the notes after them."], "the_dilute_site": {"about": "In r²SCAN, PBEsol and RPBE, on r²SCAN's structures, scaled to each method's lattice, at a fixed length and at 0 K. A negative energy favours the boundary over the guest's lowest such site in the bulk. In 20 tests, twice the area moved such an energy by about 0.04 eV on average (3 to 6% of the mean size), and by 0.2 eV at most. The lab check above isn't of these energies.", "sort": "in place of Cu", "distance_from_the_boundary's_plane_A": 1.27, "segregation_energy_eV": {"r²SCAN": -0.3, "PBEsol": -0.05, "RPBE": -0.19}}, "by_coverage": [{"guests_per_nm2": 1.1, "guests'_spacing_along_their_rows_and_between_those_A": [9.6, 9.5], "doubts": ["Some of these results are doubtful; see the notes after them."], "results": {"r²SCAN": {"specific_resistance_fOhm_m2": 0.884, "conductance_per_fOhm_m2": 0.5091, "perfect_crystal's_ballistic_conductance_per_fOhm_m2": 0.926, "percent_of_channels_reflected": 45.0, "program's_estimate_of_the_k_sum's_error_in_the_conductance_percent": 0.9}, "PBEsol": {"specific_resistance_fOhm_m2": 0.83, "conductance_per_fOhm_m2": 0.5333, "perfect_crystal's_ballistic_conductance_per_fOhm_m2": 0.957, "percent_of_channels_reflected": 44.3, "program's_estimate_of_the_k_sum's_error_in_the_conductance_percent": 0.9}, "LAK": {"specific_resistance_fOhm_m2": 0.91, "conductance_per_fOhm_m2": 0.4974, "perfect_crystal's_ballistic_conductance_per_fOhm_m2": 0.909, "percent_of_channels_reflected": 45.3, "program's_estimate_of_the_k_sum's_error_in_the_conductance_percent": 0.9}}, "clean_boundary's_specific_resistance_fOhm_m2": {"r²SCAN": 0.502, "PBEsol": 0.447, "LAK": 0.524}, "added_resistance_fOhm_m2": {"r²SCAN": 0.382, "PBEsol": 0.383, "LAK": 0.386}, "added_as_percent_of_the_clean": {"r²SCAN": 76, "PBEsol": 86, "LAK": 74}, "agreement": "All 3 methods with a value have it raise the resistance, by 74% to 86%.", "in_r²SCAN": {"guest's_neighbours_within_1.25_times_its_shortest_bonds_A": {"Al": [2.51, 2.52, 2.66, 2.67, 2.69, 2.72, 2.76, 2.77, 2.95], "Cu": [2.77, 3.1, 3.1]}, "widening_over_the_clean_boundary_A": -0.02, "grains'_slide_from_the_start_A": 0.06, "largest_change_in_a_distance_under_3.5_A_from_the_start_A": 0.07, "guest's_Bader_charge_e": "left out, as the program doubted its basins"}, "notes_on_the_results": {"doubts": ["In r²SCAN and PBEsol and LAK this cell or the clean one lacks the second, refined self-consistent run, so their difference is less sure."]}}, {"guests_per_nm2": 2.2, "guests'_spacing_along_their_rows_and_between_those_A": [4.8, 9.5], "doubts": ["Some of these results are doubtful; see the notes after them."], "results": {"r²SCAN": {"specific_resistance_fOhm_m2": 1.21, "conductance_per_fOhm_m2": 0.4368, "perfect_crystal's_ballistic_conductance_per_fOhm_m2": 0.923, "percent_of_channels_reflected": 52.7, "program's_estimate_of_the_k_sum's_error_in_the_conductance_percent": 0.9}, "PBEsol": {"specific_resistance_fOhm_m2": 1.14, "conductance_per_fOhm_m2": 0.4581, "perfect_crystal's_ballistic_conductance_per_fOhm_m2": 0.955, "percent_of_channels_reflected": 52.1, "program's_estimate_of_the_k_sum's_error_in_the_conductance_percent": 0.9}, "LAK": {"specific_resistance_fOhm_m2": 1.23, "conductance_per_fOhm_m2": 0.4291, "perfect_crystal's_ballistic_conductance_per_fOhm_m2": 0.907, "percent_of_channels_reflected": 52.7, "program's_estimate_of_the_k_sum's_error_in_the_conductance_percent": 0.9}}, "clean_boundary's_specific_resistance_fOhm_m2": {"r²SCAN": 0.502, "PBEsol": 0.447, "LAK": 0.524}, "added_resistance_fOhm_m2": {"r²SCAN": 0.704, "PBEsol": 0.689, "LAK": 0.704}, "added_as_percent_of_the_clean": {"r²SCAN": 140, "PBEsol": 154, "LAK": 134}, "agreement": "All 3 methods with a value have it raise the resistance, by 134% to 154%.", "in_r²SCAN": {"guest's_neighbours_within_1.25_times_its_shortest_bonds_A": {"Al": [2.49, 2.53, 2.64, 2.67, 2.71, 2.72, 2.77, 2.8, 2.82], "Cu": [2.93]}, "widening_over_the_clean_boundary_A": -0.02, "grains'_slide_from_the_start_A": 0.71, "largest_change_in_a_distance_under_3.5_A_from_the_start_A": 1.15, "guest's_Bader_charge_e": "left out, as the program doubted its basins"}, "notes_on_the_results": {"doubts": ["From its start at the searched site the grains slid by 0.7 Å, and neighbours' distances changed by up to 1.1 Å. So the boundary has changed its form, and the added resistance includes that.", "In r²SCAN and PBEsol and LAK this cell or the clean one lacks the second, refined self-consistent run, so their difference is less sure."]}}], "the_boundary": {"about": "In r²SCAN, for the clean boundary in the periodic bicrystal. A bond joins unlike atoms within 3.2 Å. An atom is disturbed if its neighbours lie, as a root mean square, over a tenth of the shortest bond from their places in either grain.", "lattice_constants_A": [6.001, 6.001, 4.8], "energy_J_m2": 0.273, "excess_volume_A3_per_A2": 0.07, "repeat's_area_A2": 45.5, "the_boundary's_plane_is": "a mirror", "disturbed_atoms_per_nm2": 22.0, "net_bonds_missing_per_nm2": 0.0, "shortest_distances_A": {"bicrystal": {"Al–Al": 2.64, "Al–Cu": 2.38, "Cu–Cu": 2.35}, "bulk": {"Al–Al": 2.7, "Al–Cu": 2.56, "Cu–Cu": 2.4}}}, "structure_at_2.2_guests_per_nm2": {"guest's_place_among_the_atoms_between_counted_from_0": 29, "repeat_in_the_plane_A": [[4.7997, 0.0, 0.0], [2.3999, 9.4891, 0.0]], "lower_crystal": {"fills_the_heights_below_A": 2.876, "vectors_A": [[4.7997, 0.0, 0.0], [-2.3999, 9.4891, 0.0], [-2.3999, 3.7956, 1.8978]], "atoms_A": [["Cu", 1.217, 2.842, 5.723], ["Cu", 3.617, 2.842, 5.723], ["Al", 0.017, -0.609, 7.88], ["Al", 2.417, 4.395, 7.361], ["Al", 0.017, 2.582, 7.965], ["Al", 2.417, 1.204, 7.276]]}, "atoms_between_A": [["Al", 4.82, 3.097, 3.489], ["Al", 4.818, 6.31, 3.539], ["Cu", 6.021, 8.546, 3.823], ["Cu", 3.621, 8.543, 3.816], ["Al", 2.422, 1.292, 4.093], ["Al", 2.418, 4.474, 4.168], ["Al", 2.418, 6.895, 5.342], ["Al", 4.823, 0.611, 5.452], ["Cu", 1.223, 2.84, 5.731], ["Cu", 3.624, 2.847, 5.747], ["Al", 4.821, 5.071, 5.949], ["Al", 4.829, 8.269, 6.053], ["Al", 2.429, 1.209, 7.268], ["Al", 2.413, 4.385, 7.358], ["Cu", 3.623, 6.605, 7.559], ["Cu", 6.03, 6.594, 7.58], ["Al", 2.408, 8.859, 7.84], ["Al", 4.831, 2.608, 7.981], ["Al", 4.82, 8.104, 9.087], ["Al", 4.855, 5.035, 9.273], ["Cu", 1.192, 0.934, 9.454], ["Cu", 3.599, 0.952, 9.533], ["Al", 2.467, 3.328, 9.791], ["Al", 2.452, 6.173, 9.795], ["Al", 2.254, 8.497, 10.949], ["Al", 4.872, 2.653, 10.953], ["Al", 4.642, 9.37, 11.305], ["Cu", 1.293, 4.8, 11.61], ["Al", 4.602, 6.802, 11.716], ["W", 2.501, 2.193, 12.204], ["Al", 3.87, 4.445, 12.839], ["Cu", 3.441, 8.772, 13.302], ["Al", 4.812, 1.579, 13.319], ["Cu", 5.86, 8.869, 13.314], ["Al", 2.132, 6.568, 13.395], ["Al", 1.618, 3.753, 13.983], ["Al", 2.262, 1.091, 14.784], ["Al", 4.535, 7.527, 15.091], ["Cu", 3.16, 5.321, 15.292], ["Cu", 5.549, 5.374, 15.426], ["Al", 7.007, 9.267, 15.581], ["Al", 4.343, 3.143, 15.616], ["Al", 2.005, 6.943, 16.89], ["Al", 2.001, 3.771, 16.978], ["Cu", 0.859, 1.507, 17.081], ["Cu", 3.242, 1.482, 17.082], ["Al", 4.428, 8.765, 17.478], ["Al", 4.359, 5.561, 17.583], ["Al", 4.425, 3.095, 18.704], ["Al", 6.826, 9.461, 18.778], ["Cu", 3.209, 7.221, 19.091], ["Cu", 5.612, 7.207, 19.102], ["Al", 2.022, 4.982, 19.362], ["Al", 2.041, 1.763, 19.368], ["Al", 4.416, 8.864, 20.613], ["Al", 4.41, 5.648, 20.724], ["Cu", 3.221, 3.401, 20.952], ["Cu", 5.623, 3.398, 20.937], ["Al", 4.409, 1.165, 21.199], ["Al", 2.014, 7.47, 21.322], ["Al", 2.016, 5.044, 22.507], ["Al", 2.017, 1.859, 22.59], ["Cu", 3.209, 9.117, 22.853], ["Cu", 5.61, 9.108, 22.857], ["Al", 4.403, 6.876, 23.135], ["Al", 4.412, 3.673, 23.191]], "upper_crystal": {"fills_the_heights_above_A": 23.802, "vectors_A": [[-4.7997, 0.0, 0.0], [2.3999, -9.4891, 0.0], [2.3999, -3.7956, 1.8978]], "atoms_A": [["Cu", 5.606, 7.212, 19.058], ["Cu", 3.206, 7.212, 19.058], ["Al", 6.806, 10.663, 21.215], ["Al", 4.406, 5.658, 20.696], ["Al", 6.806, 7.472, 21.3], ["Al", 4.406, 8.85, 20.611]]}}, "notes_on_the_results": {"doubts": ["Its disturbed atoms lie in separate layers, or spread over more than 9 Å, so it may include a fault beside the named boundary, and its values are those of the whole."]}, "run_times": ["r²SCAN relaxation between two leads, in our DFT code (114 atoms): 16 s on one H200.", "r²SCAN relaxation of a bicrystal and its third vector, in our DFT code, 2 runs (84 to 168 atoms): 124 to 189 s each on 32 vCPUs (AMD EPYC 9755, Intel Xeon 6975P-C).", "r²SCAN relaxation of a bicrystal and its third vector, in our DFT code, 2 runs (84 to 168 atoms): 10 to 11 s each on one H100.", "r²SCAN relaxation between two leads, in our DFT code, 2 runs (114 to 228 atoms): 118 to 403 s each on 32 vCPUs (AMD EPYC 9755).", "r²SCAN transmission in our DFT code, 2 runs (162 to 324 atoms): 82 to 306 s each on one H100.", "PBEsol transmission in our DFT code (324 atoms): 219 s on one H100.", "LAK transmission in our DFT code, 2 runs (162 to 324 atoms): 117 to 362 s each on one H100.", "PBEsol transmission in our DFT code, 2 runs (162 atoms): 914 to 1,767 s each on 32 vCPUs (AMD EPYC 9755, Intel Xeon).", "r²SCAN transmission in our DFT code (162 atoms): 1,266 s on 32 vCPUs (AMD EPYC).", "LAK transmission in our DFT code (162 atoms): 2,167 s on 32 vCPUs (AMD EPYC)."]}